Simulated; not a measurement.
{"formula": "TiV4Al", "space_group": "Cmmm", "property": "magnetic ground state among collinear orders", "method": {"name": "r²SCAN", "program": "dft", "known_error": "On metals of V to Ni other than oxides and halides in our tests, it told rightly whether a magnet has a net moment or is an antiferromagnet in 82 of 96, made strong magnets' net moments 14% too large on average, and gave moments to 13 of 22 that have no magnetic order. Its competing phases and elements may have used any of our builds. Put on one zero, their energies agreed within 0.13 meV per atom in nine of ten, but about one magnetic run in fifty ended in another state."}, "notes": ["The moments are spins alone, and a site's is that within a sphere whose radius is about 0.4 of its atom's shortest bond.", "A label such as V1 counts that element's sites, in the structure's order.", "Plain r²SCAN's moments in the antiferromagnetic metals that we tested were about right where the measured ones are large, but 1 to 2 μB too high where those are about 2 μB or less. Plain r²SCAN also gives moments, small or large, to many metals that have no magnetic order.", "r²SCAN's large moments on V made several metals' volumes over 5% too large in our tests."], "caution": "Some of these results are doubtful; see the notes after them.", "values": {"magnetic_order": "antiferromagnetic", "kind_of_order_is_decided_in_this_method": true, "net_moment_μB_per_formula_unit": 0.0, "site_moments_μB": {"V1": [1.02, -1.02], "V2": [1.55, -1.55]}, "list_of_orders": [{"order": "the ground state's order (spins opposed in none of the V1–V1 pairs at 2.52 Å and all of the V1–V2 pairs at 2.57 Å)", "energy_meV_per_magnetic_atom": -47}, {"order": "spins opposed in all of the V1–V1 pairs at 2.52 Å and all of the V1–V2 pairs at 2.57 Å", "energy_meV_per_magnetic_atom": -21}, {"order": "spins opposed in all of the V1–V1 pairs at 2.52 Å and none of the V1–V2 pairs at 2.57 Å", "energy_meV_per_magnetic_atom": -6.6}, {"order": "spins opposed in none of the V1–V1 pairs at 2.52 Å, all of the V1–V2 pairs at 2.57 Å, all of the Ti–V1 pairs at 2.76 Å and all at 2.95 Å (0.4 μB on Ti)", "energy_meV_per_magnetic_atom": 0}]}, "structure": {"cell": {"a": 4.37, "b": 9.288, "c": 4.376}, "sites": [["Ti", "2a", 0, 0, 0], ["V", "4i", 0, 0.3176, 0], ["V", "4j", 0, 0.1729, 0.5], ["Al", "2c", 0.5, 0, 0.5]], "relaxed_in": "r²SCAN", "starting_structure": "a calculated one from the Alexandria database"}, "ground_state": {"method": "r²SCAN", "program": "dft", "energy_above_hull_meV_per_atom": 62}, "notes_on_the_results": {"notes": ["By their coarse meshes of k-points, the list's energies can be several meV off.", "Spins are parallel out to 2.52 Å, and opposed in all of the V1–V2 pairs at 2.57 Å and in none of the V2–V2 pairs at 2.61 Å.", "This is the lowest state found from 35 collinear starts. The list's distances and energies, per V, are from rougher runs with fewer k-points, on one structure close to the final one. With the two compared states relaxed and with the full k-points, this state lies 29 meV per V below the state without moments. The list leaves out further states, from +21 up."]}}